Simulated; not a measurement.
{"property": "capture of carriers at a defect's level", "host": "wurtzite ZnO", "formula": "ZnO", "space_group": "P6_3mc", "defect": "Na on a site of Zn next to a vacancy of O", "symbol": "Na_Zn–v_O", "level": "(+1/0)", "series": ["Capture at the levels of Na_Zn–v_O in wurtzite ZnO", "Capture at the (+1/0) level of Na_Zn in wurtzite ZnO, alone and with a neighbouring defect", "Capture at the (+1/0) level of v_O in wurtzite ZnO, alone and with a neighbouring defect"], "method": "Every value is calculated by DFT, and not measured, in our plane-wave PAW DFT code. Each is under its method's name: the screened hybrid HSE06; DD-r²SCAN, which is r²SCAN with a share of 1/ε∞ = 0.229 of unscreened exact exchange; the middle-range hybrid HISS; or plain r²SCAN, whose gap is too narrow. The cell has 140 sites, on r²SCAN's lattice, with one mean-value k-point and smooth cutoffs centred on 510 eV (HSE06 and HISS) and 540 eV (DD-r²SCAN and r²SCAN). Each charge's start came from a search of many sites, shapes and spins in r²SCAN and HSE06, on an earlier build. HSE06 relaxed those starts. To find two states that a downhill path joins, one charge's structure is then given the other charge and relaxed. Each method relaxed both states at those spins, and followed each along the line through the minima, with closed shells kept unpolarised. Lower electronic states were searched for at both minima's structures, and not at the other points. The points take a looser SCF tolerance than the default, which moved a test's energy by under 0.2 meV. Where the carrier leaves its orbital on the defect, the difference of the two curves is extended as a straight line. Levels have Kumagai and Oba's correction (Phys. Rev. B 89, 195205), and count from that method's own band edges. The ions beyond the cell are added, as a second vibration that a point charge displaces, to the relaxation energies, Huang–Rhys factors, light, barriers and cross-sections. Cross-sections follow Alkauskas, Yan and Van de Walle (Phys. Rev. B 90, 075202), on each method's anharmonic curves. All take HSE06's electron–phonon coupling with the bands within 26 meV of the edge, uncorrected for the cell's charge, and a point charge's Sommerfeld factor at HSE06's harmonic mean mass. That analysis is by our own code. There is no spin–orbit coupling, dispersion term, vibrational entropy or narrowing of the gap by vibrations.", "lab_check": {"result": "This kind missed most of the marks that were set before it was compared with measurements. Only its levels passed. The figures are HSE06's, mostly for Si, Ge and GaN, and no gate oxide or silicon nitride was checked.", "levels": "Passed in HSE06 and DD-r²SCAN, and missed in the other two. 55 of 57 were found, and missed by 0.13 eV on average (10% of the gap), and by up to 0.67. DD-r²SCAN's missed by 0.13, HISS's by 0.18 and r²SCAN's by 0.28. Differences within a host missed by 0.14 eV, which is 90% of their mean size, though those over 0.2 eV had the right sign in 93% of pairs. The only three in oxides (Ga₂O₃ and ZnO) were all about 0.4 eV too shallow (34 to 71% of their depth). HSE06's gaps of GaN and AlN are 8% too narrow, and the other hybrids' 5 to 16% too wide. Oxides' gaps may be further off.", "relaxation_energies": "Missed. 20 were too large by 0.17 eV on average (53% of the measured mean), as an offset and not a factor, and the other hybrids' were larger still. In GaN about 0.07 eV of that comes from how the measured ones are defined. Changes within a host were good to 28%, and those over 0.1 eV had the right sign in 96% of pairs. Ten phonon energies were 37% too low, largely as they leave out the ions beyond the cell.", "light": "Missed. All 16 energies were too low, by 0.45 eV on average (17%; DD-r²SCAN's missed by 12% and HISS's by 11%) and by up to 1.3 in ZnO, though changes over 0.2 eV within a host all had the right sign. Ten widths in GaN were within 11% on average, but their order was unreliable.", "cross_sections": "Missed badly. 30 of 44 got a value. The 16 that release under three times their relaxation energy were off by a median factor of 10, and by up to 10⁵. The other 14 were off by a median factor of about 6,000, and by up to 10¹⁰ or more, nearly all too low, as were all 7 at attractive centres.", "barriers": "Missed. The cross-sections' own had a value for only 11, which missed by 0.02 eV on average, or as much as their size. Of the 16 classical barriers on the curves, 8 were under 0.1 eV, and the rest were 0.12 to 2.3 eV. So a high barrier or a small cross-section here doesn't show that the real capture is slow."}, "known_error": "A random sample, of 69 levels of 25 defects, was repeated in HSE06 in a cell about twice as large, at one k-point. In gaps over 2 eV the levels moved by 0.3% of the gap on average, the relaxation energies by 1.5% of their mean and the barriers by 5% of theirs. In narrower gaps those were 1.3%, 7% and 27%, the last mostly in a few cases. Cross-sections typically moved under twofold, but at worst by over 10⁵ (in Ge). By the later, fuller set of those repeats, about one in nine distances between the minima, and one in seven Huang–Rhys factors, moved by 10% or more. Searching 26 crossings in all coordinates changed their barriers by about 20% of their mean, and lowered 5 by over 0.1 eV. In a small cell, VASP's HSE06 repeated 172 sums of the two relaxation energies to 0.3% of their mean in the wider gaps, and to 0.5% in the narrower. In one more it ended in another electronic state, and was 55% higher. A barrier that rests on an extended curve is rough. Searching 61 defects again, with three times the random moves, found a lower state at 7 of their 183 stable charges (4%).", "definitions": "Q is the mass-weighted distance along the straight line from the higher charge's minimum (x = 0) to the lower's (x = 1). A charge's relaxation energy is its energy at the other's structure above its own minimum. Its phonon energy is from the cell's curvature along Q about that minimum, and its Huang–Rhys factor counts the phonons in its relaxation. A barrier on the curves is the least classical energy at which the two states meet, with the carrier at its band's edge. Tunnelling or a crossing off the line can make a real activation energy far lower, and a repulsive centre's field adds to it. Marcus's is (released − λ)²/4λ, for the mean relaxation energy λ, where the two are within twofold. A capture is inverted if it releases more than the final charge's relaxation energy. Light's energies are vertical ones, between the level and that band's edge. They're given where they lie in the gap and both charges keep the carrier on the defect, and don't show that it glows. A width is at half height, for a Gaussian. It takes one vibration along the line for all those in the cell, and so is narrower than they would give wherever soft and stiff ones both take part. A cross-section is for direct capture by many phonons alone, into one final structure, and is the coefficient over √(3kT/m), with the density-of-states mass. It leaves out capture through excited or hydrogen-like states, other vibrations, Auger capture and light, so a real one can be far larger. The carrier is taken to be in its band, though many oxides trap holes by themselves. A host's atom between the sites, with an empty site beside it, has sometimes just swung aside by about 1 Å, with its bonds whole. A small v is a vacancy.", "notes_with_values_in_HSE06_unless_they_name_another_method": ["Some of these results are doubtful; see the notes after them."], "band_gap_eV": {"HSE06": 2.54, "DD-r²SCAN": 3.35, "HISS": 3.46, "r²SCAN": 1.26}, "level_above_valence_band_eV": {"HSE06": 2.37, "DD-r²SCAN": 2.85, "HISS": 3.01, "r²SCAN": 1.42}, "distance_between_the_minima_u½Å": {"HSE06": 6.38, "DD-r²SCAN": 6.32, "HISS": 6.1, "r²SCAN": 6.7}, "longest_move_of_an_atom_Å": {"HSE06": 0.45, "DD-r²SCAN": 0.44, "HISS": 0.43, "r²SCAN": 0.46}, "part_of_each_relaxation_energy_from_ions_beyond_the_cell_eV": 0.21, "states": [{"charge": 1, "net_spin_μB": 0, "structure_in_HSE06": "One Na lies on a 4-fold site of Zn, with 3 O at 2.15 to 2.17 Å. A 4-fold site of O is empty, 1.89 Å from the Na.", "relaxation_energy_eV": {"HSE06": 1.26, "DD-r²SCAN": 1.3, "HISS": 1.37, "r²SCAN": 1.11}, "phonon_energy_meV": {"HSE06": 14, "DD-r²SCAN": 14, "HISS": 15, "r²SCAN": 13}, "Huang_Rhys_factor": {"HSE06": 77.0, "DD-r²SCAN": 78.0, "HISS": 79.0, "r²SCAN": 72.0}}, {"charge": 0, "net_spin_μB": 1, "structure_in_HSE06": "One Na lies on a 4-fold site of Zn, with 3 O at 2.16 to 2.18 Å. A 4-fold site of O is empty, 1.91 Å from the Na.", "relaxation_is_a_rough_one_from_an_extended_curve_in": "HSE06, DD-r²SCAN, HISS and r²SCAN", "relaxation_energy_eV": {"HSE06": 1.01, "DD-r²SCAN": 1.08, "HISS": 1.17, "r²SCAN": 0.81}, "phonon_energy_meV": {"HSE06": 15, "DD-r²SCAN": 15, "HISS": 17, "r²SCAN": 13}, "Huang_Rhys_factor": {"HSE06": 56.0, "DD-r²SCAN": 60.0, "HISS": 61.0, "r²SCAN": 50.0}}], "electron_capture": {"reaction": "Na_Zn–v_O(+1) + e⁻ → Na_Zn–v_O(0)", "centre": "attractive", "energy_released_eV": {"HSE06": 0.17, "DD-r²SCAN": 0.5, "HISS": 0.45, "r²SCAN": -0.16}, "barrier_rests_on_an_extended_curve_in": "HSE06, DD-r²SCAN and HISS", "barrier_on_the_curves_eV": {"DD-r²SCAN": 0.08}, "Marcus's_barrier_eV": {"HSE06": 0.2, "DD-r²SCAN": 0.1, "HISS": 0.13, "r²SCAN": 0.33}, "absorbed_light_that_frees_the_carrier_eV": {"HSE06": 1.43, "DD-r²SCAN": 1.8, "HISS": 1.82, "r²SCAN": 0.95}, "doubts_on_the_cross_section": "An attractive centre often captures much faster through its hydrogen-like states. A value over 1.7e-13 cm² passes what s-wave scattering allows at 300 K, so it only shows that the capture is very fast.", "direct_multiphonon_cross_section_at_300_K_cm²": {"HSE06": 3.4e-15, "DD-r²SCAN": 2.6e-13, "HISS": 6e-14, "r²SCAN": 1e-17}, "its_range_among_the_hybrids_in_decades": 1.9, "in_HSE06": {"coupling_eV_per_u½Å": 0.15, "coupling_taken_at": "Na_Zn–v_O(0)", "Sommerfeld_factor_at_300_K": 8.9, "coefficient_at_300_K_cm³_per_s": 8e-08, "cross_section_cm²": {"150 K": 3e-17, "450 K": 1.7e-14}, "its_activation_energy_near_300_K_eV": 0.13}}, "hole_capture": {"reaction": "Na_Zn–v_O(0) + h⁺ → Na_Zn–v_O(+1)", "centre": "neutral", "energy_released_eV": {"HSE06": 2.37, "DD-r²SCAN": 2.85, "HISS": 3.01, "r²SCAN": 1.42}, "barrier_rests_on_an_extended_curve_in": "r²SCAN", "barrier_on_the_curves_eV": {"r²SCAN": 0.02}, "Marcus's_barrier_eV": {"HSE06": 0.34, "DD-r²SCAN": 0.58, "HISS": 0.6, "r²SCAN": 0.05}, "emitted_light_eV": {"HSE06": 1.12, "DD-r²SCAN": 1.55, "HISS": 1.64, "r²SCAN": 0.31}, "its_width_at_0_K_eV": {"HSE06": 0.41, "DD-r²SCAN": 0.42, "HISS": 0.44}, "doubts_on_the_cross_section": "In r²SCAN the curves cross close to the minimum at which the coupling was taken, where a coupling that is linear in the move vanishes, so the cross-section may be off tenfold or more, mostly by being too small.", "direct_multiphonon_cross_section_at_300_K_cm²": {"HSE06": 1.3e-19, "DD-r²SCAN": 2.9e-22, "HISS": 1.6e-22, "r²SCAN": 6.4e-17}, "its_range_among_the_hybrids_in_decades": 2.9, "in_HSE06": {"coupling_eV_per_u½Å": 0.0077, "coupling_taken_at": "Na_Zn–v_O(0)", "Sommerfeld_factor_at_300_K": 1.0, "coefficient_at_300_K_cm³_per_s": 1.2e-12, "cross_section_cm²": {"150 K": 5.5e-21, "450 K": 9e-19}, "its_activation_energy_near_300_K_eV": 0.13}}, "agreement_between_methods": {"the_level_lies": {"in the gap's upper half": "HSE06, DD-r²SCAN and HISS", "outside the gap": "r²SCAN"}, "the_lower_barrier_on_the_curves_is": {"the electron's": "HSE06, DD-r²SCAN and HISS", "the hole's": "r²SCAN"}, "the_electron's_capture_is": {"not inverted": "HSE06, DD-r²SCAN, HISS and r²SCAN"}, "the_hole's_capture_is": {"inverted": "HSE06, DD-r²SCAN, HISS and r²SCAN"}, "range_of_λ_among_the_hybrids_as_percent_of_its_mean": 11}, "atoms_in_HSE06": {"orbital_that_takes_the_carrier": "By Löwdin's projections at x = 0.5 and one k-point, which can make like atoms differ, it has 16% on Na1 (mostly s), 14% on Zn1 (mostly s), 14% on Zn2 (mostly s) and 10% on Zn3 (mostly s), and 11% on the half of the atoms that is furthest from the defect.", "bonds_and_near_distances_that_change_most_Å_from_+1_to_0": ["Zn3–Zn2 4.088 → 3.369", "Zn1–Zn3 4.084 → 3.370", "Zn1–Zn2 4.058 → 3.345", "Zn2–O9 1.879 → 1.937", "Zn1–O8 1.880 → 1.938", "O5–Zn2 1.890 → 1.943", "Zn1–O4 1.890 → 1.943", "Zn1–O7 1.883 → 1.930", "Zn2–O6 1.883 → 1.930"], "shortest_distances_between_a_vacancy's_neighbours_Å": ["Zn–Na 3.59 → 3.27 (3.24 in the perfect crystal)", "Zn–Na 3.60 → 3.28 (3.24 in the perfect crystal)", "Zn–Na 3.62 → 3.28 (3.21 in the perfect crystal)", "Zn–Zn 4.06 → 3.35 (3.24 in the perfect crystal)", "Zn–Zn 4.08 → 3.37 (3.21 in the perfect crystal)", "Zn–Zn 4.09 → 3.37 (3.21 in the perfect crystal)"], "columns": "atom | place at x = 0, in Å from the defect's middle | move to x = 1, in Å | moments at x = 0 and 1, in μB | Bader charges likewise", "nearest_atoms": ["Na1 | -0.78 0.46 0.29 | -0.01 0.00 0.01 | 0.00 0.07 | 0.86 0.84", "O1 | -2.56 -0.56 -0.35 | -0.03 0.01 0.00 | 0.00 0.01 | -1.33 -1.33", "O2 | -0.81 2.50 -0.35 | -0.02 0.01 0.01 | 0.00 0.01 | -1.33 -1.33", "O3 | -0.81 0.47 2.46 | -0.02 0.00 0.03 | 0.00 0.01 | -1.33 -1.33", "Zn1 | 0.77 -2.79 0.49 | 0.04 0.39 -0.14 | 0.00 0.19 | 1.24 1.05", "Zn2 | 2.79 0.73 0.50 | -0.31 -0.23 -0.15 | 0.00 0.19 | 1.24 1.05", "Zn3 | 0.77 -0.45 -2.86 | 0.04 -0.02 0.45 | 0.00 0.16 | 1.26 1.09", "O4 | 0.78 -2.33 2.32 | 0.01 0.01 -0.03 | 0.00 0.03 | -1.30 -1.30", "O5 | 2.40 0.48 2.33 | -0.01 -0.01 -0.04 | 0.00 0.03 | -1.30 -1.30", "O6 | 4.02 -0.46 -0.30 | 0.01 0.00 0.00 | 0.00 0.03 | -1.29 -1.30", "O7 | 2.41 -3.26 -0.31 | 0.01 0.00 0.01 | 0.00 0.03 | -1.29 -1.30", "O8 | -0.86 -3.27 -0.30 | 0.04 0.04 0.01 | 0.00 0.02 | -1.29 -1.30", "O9 | 2.39 2.38 -0.30 | -0.01 -0.06 0.01 | 0.00 0.02 | -1.29 -1.30"]}, "curves_in_HSE06": {"columns": "x | Q in u½Å | the cell's energy in eV above its own minimum, of Na_Zn–v_O(+1) | of Na_Zn–v_O(0). Brackets mark a point that the curve leaves out, as one charge's electrons are changing their state there or before it, and a dash one that wasn't obtained.", "points": ["-1.45 | -9.27 | 2.707 | (3.244)", "-1.14 | -7.29 | 1.466 | (2.027)", "-0.78 | -4.98 | 0.623 | (1.203)", "-0.38 | -2.40 | 0.138 | (0.714)", "0.00 | 0.00 | 0.000 | (0.495)", "0.25 | 1.59 | 0.061 | (0.368)", "0.50 | 3.19 | 0.251 | 0.206", "0.75 | 4.78 | 0.577 | 0.061", "1.00 | 6.38 | 1.047 | 0.000", "1.39 | 8.89 | 2.077 | 0.195", "1.68 | 10.69 | 3.000 | 0.624", "1.99 | 12.67 | (4.098) | 1.419", "2.30 | 14.66 | – | 2.608"]}, "host_crystal": {"primitive_cell_Å": ["3.2354 0.0000 0.0000", "-1.6177 2.8020 0.0000", "0.0000 0.0000 5.2115"], "supercell_matrix": [[2, 4, -1], [1, -3, -1], [-4, -3, -1]], "nearest_image_Å": 12.4, "means_over_directions_in_r²SCAN": {"optical_permittivity": 4.36, "static_permittivity": 9.08, "mean_longitudinal_optical_phonon_meV": 70}, "masses_of_one_band_and_valley_in_HSE06": {"electron": {"density_of_states": 0.25, "harmonic_mean": 0.25}, "hole": {"density_of_states": 1.7, "harmonic_mean": 0.7}}}, "notes_on_the_results": {"notes_with_values_in_HSE06_unless_they_name_another_method": ["Na_Zn–v_O(0) is never the lowest charge (a negative U), by at least 0.19 eV: +1 and -1 are equal at 2.18 eV from the valence band's edge.", "In r²SCAN the level lies outside the gap, so one of the two charges would give up its carrier to a band."]}, "run_times": ["HSE06 relaxation and search for lower electronic states in our DFT code, 3 runs (139 atoms): 19 to 25 s each on one H100.", "HSE06 in our DFT code: both charges' relaxations, the points of both curves, and the searches for lower electronic states (139 atoms): 177 s on one H100.", "HSE06 relaxation of the perfect supercell, and band edges in the primitive cell, in our DFT code (140 atoms): 13 s on one H200.", "HSE06 electron–phonon couplings with the band edges in our DFT code (139 atoms): 83 s on one H100.", "DD-r²SCAN in our DFT code: both charges' relaxations, the points of both curves, and the searches for lower electronic states (139 atoms): 184 s on one H100.", "DD-r²SCAN relaxation of the perfect supercell, and band edges in the primitive cell, in our DFT code (140 atoms): 17 s on one H200.", "HISS in our DFT code: both charges' relaxations, the points of both curves, and the searches for lower electronic states (139 atoms): 188 s on one H100.", "HISS relaxation of the perfect supercell, and band edges in the primitive cell, in our DFT code (140 atoms): 26 s on one H200.", "r²SCAN in our DFT code: both charges' relaxations, the points of both curves, and the searches for lower electronic states (139 atoms): 638 s on 32 vCPUs (AMD EPYC 9755).", "r²SCAN relaxation of the perfect supercell, and band edges in the primitive cell, in our DFT code (140 atoms): 12 s on 32 vCPUs (AMD EPYC)."]}